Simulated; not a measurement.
{"series": "Responses to fields and strains: Fluorite oxides with 2 In on cation sites and 1 anion vacancy, in a cell of 32 formula units, as a (111) film at 0% strain", "what_changes": "the host", "about": "These values are gathered from the members' own records, and the series may have further members that aren't given here. A pair of members is compared in the methods that have both. The methods disagree on it if two put it in opposite orders, each by more than any stated margin, and it's otherwise too close to tell if one is within that margin. Signs are counted likewise. A percentage is null where the mean size is within the margin. Agreement between methods doesn't show that they're right.", "quantities": [{"quantity": "the polar phase's static permittivity normal to the film", "methods_and_checks": ["DFT, for one domain at 0 K, from structures that the learned potential PET-MAD proposed. Each functional has its own relaxations. Against measurements, the static permittivity of stress-free cells in r²SCAN+rVV10 had errors of −31 to +145% (8 values) in HfO2 and its alloys and −11 to +27% (6 values) in ZrO2 and its alloys."], "members": [{"member": "HfO2", "r²SCAN+rVV10": 20.5, "r²SCAN": 21.1, "PBEsol": 21.8, "LDA": 20.7}, {"member": "ZrO2", "r²SCAN+rVV10": 24.4, "r²SCAN": 25.2, "PBEsol": 25.7, "LDA": 24.1}], "agreement": {"margin": 0.2, "all methods": {"on_each_member's_sign": {"agree": 2, "disagree": 0}, "on_each_pair's_order": {"agree": 1, "disagree": 0}}, "r²SCAN against r²SCAN+rVV10": {"on_each_member's_sign": {"agree": 2, "disagree": 0}, "on_each_pair's_order": {"agree": 1, "disagree": 0}, "mean_difference": 0.7, "mean_absolute_difference_as_percent_of_the_mean_size": 3.1, "mean_absolute_difference_in_changes_between_members_as_percent_of_their_mean_size": 5.1}, "PBEsol against r²SCAN+rVV10": {"on_each_member's_sign": {"agree": 2, "disagree": 0}, "on_each_pair's_order": {"agree": 1, "disagree": 0}, "mean_difference": 1.3, "mean_absolute_difference_as_percent_of_the_mean_size": 5.8, "mean_absolute_difference_in_changes_between_members_as_percent_of_their_mean_size": 0.0}, "LDA against r²SCAN+rVV10": {"on_each_member's_sign": {"agree": 2, "disagree": 0}, "on_each_pair's_order": {"agree": 1, "disagree": 0}, "mean_difference": -0.05, "mean_absolute_difference_as_percent_of_the_mean_size": 1.1, "mean_absolute_difference_in_changes_between_members_as_percent_of_their_mean_size": 12.8}}}, {"quantity": "the polar phase's e33, in C/m²", "methods_and_checks": ["DFT, for one domain at 0 K, from structures that the learned potential PET-MAD proposed. Each functional has its own relaxations. Signs are for an axis along the polarisation, as counted from the fluorite structure. This quantity wasn't checked against measurements in HfO2 or ZrO2."], "members": [{"member": "HfO2", "r²SCAN+rVV10": -1.22, "r²SCAN": -1.13, "PBEsol": -1.18, "LDA": -1.3}, {"member": "ZrO2", "r²SCAN+rVV10": -1.41, "r²SCAN": -1.27, "PBEsol": -1.34, "LDA": -1.53}], "agreement": {"margin": 0.015, "all methods": {"on_each_member's_sign": {"agree": 2, "disagree": 0}, "on_each_pair's_order": {"agree": 1, "disagree": 0}}, "r²SCAN against r²SCAN+rVV10": {"on_each_member's_sign": {"agree": 2, "disagree": 0}, "on_each_pair's_order": {"agree": 1, "disagree": 0}, "mean_difference": 0.115, "mean_absolute_difference_as_percent_of_the_mean_size": 8.7, "mean_absolute_difference_in_changes_between_members_as_percent_of_their_mean_size": 26.3}, "PBEsol against r²SCAN+rVV10": {"on_each_member's_sign": {"agree": 2, "disagree": 0}, "on_each_pair's_order": {"agree": 1, "disagree": 0}, "mean_difference": 0.055, "mean_absolute_difference_as_percent_of_the_mean_size": 4.2, "mean_absolute_difference_in_changes_between_members_as_percent_of_their_mean_size": 15.8}, "LDA against r²SCAN+rVV10": {"on_each_member's_sign": {"agree": 2, "disagree": 0}, "on_each_pair's_order": {"agree": 1, "disagree": 0}, "mean_difference": -0.1, "mean_absolute_difference_as_percent_of_the_mean_size": 7.6, "mean_absolute_difference_in_changes_between_members_as_percent_of_their_mean_size": 21.1}}}, {"quantity": "the polar phase's d33 with its plane clamped, in pm/V", "methods_and_checks": ["DFT, for one domain at 0 K, from structures that the learned potential PET-MAD proposed. Each functional has its own relaxations. Signs are for an axis along the polarisation, as counted from the fluorite structure. This quantity wasn't checked against measurements in HfO2 or ZrO2."], "members": [{"member": "HfO2", "r²SCAN+rVV10": -1.64, "r²SCAN": -1.9, "PBEsol": -1.66, "LDA": -1.31}, {"member": "ZrO2", "r²SCAN+rVV10": -2.0, "r²SCAN": -2.22, "PBEsol": -1.92, "LDA": -1.53}], "agreement": {"margin": 0.05, "all methods": {"on_each_member's_sign": {"agree": 2, "disagree": 0}, "on_each_pair's_order": {"agree": 1, "disagree": 0}}, "r²SCAN against r²SCAN+rVV10": {"on_each_member's_sign": {"agree": 2, "disagree": 0}, "on_each_pair's_order": {"agree": 1, "disagree": 0}, "mean_difference": -0.24, "mean_absolute_difference_as_percent_of_the_mean_size": 13.2, "mean_absolute_difference_in_changes_between_members_as_percent_of_their_mean_size": 11.1}, "PBEsol against r²SCAN+rVV10": {"on_each_member's_sign": {"agree": 2, "disagree": 0}, "on_each_pair's_order": {"agree": 1, "disagree": 0}, "mean_difference": 0.03, "mean_absolute_difference_as_percent_of_the_mean_size": 2.7, "mean_absolute_difference_in_changes_between_members_as_percent_of_their_mean_size": 27.8}, "LDA against r²SCAN+rVV10": {"on_each_member's_sign": {"agree": 2, "disagree": 0}, "on_each_pair's_order": {"agree": 1, "disagree": 0}, "mean_difference": 0.4, "mean_absolute_difference_as_percent_of_the_mean_size": 22.0, "mean_absolute_difference_in_changes_between_members_as_percent_of_their_mean_size": 38.9}}}, {"quantity": "the tetragonal phase's static permittivity normal to the film, with its fourfold axis at about 55° to the film's normal", "methods_and_checks": ["DFT, for one domain at 0 K, from structures that the learned potential PET-MAD proposed. Each functional has its own relaxations. Against measurements, the static permittivity of stress-free cells in r²SCAN+rVV10 had errors of −31 to +145% (8 values) in HfO2 and its alloys and −11 to +27% (6 values) in ZrO2 and its alloys."], "members": [{"member": "HfO2", "note": "In every method the tetragonal cell has distorted with the cell's own period, and only 53% of the Hf and Zr that could have eight bonds keep them. That can halve its permittivity.", "r²SCAN+rVV10": 31.0, "r²SCAN": 32.1, "PBEsol": 32.3, "LDA": 30.0}, {"member": "ZrO2", "r²SCAN+rVV10": 47.3, "r²SCAN": 55.5, "PBEsol": 50.9, "LDA": 39.2}], "agreement": {"margin": 0.4, "all methods": {"on_each_member's_sign": {"agree": 2, "disagree": 0}, "on_each_pair's_order": {"agree": 1, "disagree": 0}}, "r²SCAN against r²SCAN+rVV10": {"on_each_member's_sign": {"agree": 2, "disagree": 0}, "on_each_pair's_order": {"agree": 1, "disagree": 0}, "mean_difference": 4.65, "mean_absolute_difference_as_percent_of_the_mean_size": 11.9, "mean_absolute_difference_in_changes_between_members_as_percent_of_their_mean_size": 43.6}, "PBEsol against r²SCAN+rVV10": {"on_each_member's_sign": {"agree": 2, "disagree": 0}, "on_each_pair's_order": {"agree": 1, "disagree": 0}, "mean_difference": 2.45, "mean_absolute_difference_as_percent_of_the_mean_size": 6.3, "mean_absolute_difference_in_changes_between_members_as_percent_of_their_mean_size": 14.1}, "LDA against r²SCAN+rVV10": {"on_each_member's_sign": {"agree": 2, "disagree": 0}, "on_each_pair's_order": {"agree": 1, "disagree": 0}, "mean_difference": -4.55, "mean_absolute_difference_as_percent_of_the_mean_size": 11.6, "mean_absolute_difference_in_changes_between_members_as_percent_of_their_mean_size": 43.6}}}]}